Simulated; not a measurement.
{"formula": "BeSiAsP", "space_group": "I2_12_12_1", "property": "Bader charges", "method": {"name": "r²SCAN, with Bader's analysis of the density", "program": "our DFT code", "known_error": "In our tests on over 100 crystals, our DFT code's and VASP's mean charges of an element differed by 0.01 e in the median, and by about 0.3 e at most, in perchlorates, where our DFT code's match a calculation with all the electrons."}, "notes": ["A Bader charge is not an oxidation state: in a salt it's usually smaller, and in an alloy it also counts how the atoms share the space.", "Our own script averages the atoms' charges, and gives any maximum of the density on a bond between two like atoms of a non-metal or metalloid to those atoms.", "The remaining notes are on the crystal's structure and ground state.", "The gap in r²SCAN is typically 20 to 30% too narrow, by our tests."], "values": {"mean_charges_e": {"Be": 1.59, "Si": 1.79, "As": -1.52, "P": -1.85}, "mean_basin_volumes_Å3": {"Be": 2.5, "Si": 10.5, "As": 29.3, "P": 28.9}}, "structure": {"cell": {"a": 5.221, "b": 5.233, "c": 10.416}, "sites": [["Be", "4c", 0, 0.25, 0.119], ["Si", "4c", 0, 0.25, 0.6213], ["As", "4a", 0.7692, 0, 0.25], ["P", "4b", 0.25, 0.0107, 0]], "relaxed_in": "r²SCAN", "starting_structure": "a calculated one from the Open Quantum Materials Database"}, "ground_state": {"method": "r²SCAN", "program": "our DFT code", "energy_above_hull_meV_per_atom": 8, "magnetic_order": "none"}, "run_times": {"this_property": ["Our DFT code, r²SCAN single point with Bader charges (8 atoms, 245 k-points): 18 s on 4 vCPUs (AMD EPYC)."]}}